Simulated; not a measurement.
{"formula": "CuMnAsS4", "space_group": "Imma", "property": "magnetic ground state among collinear orders", "method": {"name": "r²SCAN", "program": "dft", "known_error": "On metals of V to Ni other than oxides and halides in our tests, it told rightly whether a magnet has a net moment or is an antiferromagnet in 82 of 96, made strong magnets' net moments 14% too large on average, and gave moments to 13 of 22 that have no magnetic order. Its competing phases and elements may have used one too. Put on one zero, their energies agreed within 0.13 meV per atom in nine of ten, but about one magnetic run in fifty ended in another state."}, "notes": ["The moments are spins alone, and a site's is that within a sphere whose radius is about 0.4 of its atom's shortest bond.", "A label such as S1 counts that element's sites, in the structure's order.", "The polarisation is averaged over about 0.1 eV.", "Moments that are too large can reverse the polarisation's sign, as they do in iron.", "In our tests r²SCAN made most magnetic metals' net moments too large, a few by over half. A weak moment can be several times too large, and even a large one may not be real.", "Without a U, r²SCAN can turn an insulating sulfide or selenide with moments into a metal, as r²SCAN did GaV₄S₈ in our tests, though most such metals had no gap in HSE06 either."], "caution": "Some of these results are doubtful; see the notes after them.", "structure": {"cell": {"a": 7.084, "b": 7.119, "c": 10.049}, "sites": [["Cu", "4e", 0, 0.25, 0.6216], ["Mn", "4a", 0, 0, 0], ["As", "4c", 0.25, 0.25, 0.25], ["S", "8h", 0, -0.0005, 0.7629], ["S", "8i", 0.2336, 0.25, 0.0022]], "relaxed_in": "r²SCAN", "starting_structure": "a calculated one from the Alexandria database"}, "values": {"magnetic_order": "ferromagnetic", "kind_of_order_is_decided_in_this_method": true, "net_moment_μB_per_formula_unit": 3.01, "magnetisation_T": 0.28, "site_moments_μB": {"Cu": -0.14, "Mn": 3.43, "S1": -0.1, "S2": -0.1}, "spin_polarisation_at_fermi_level_percent": 90, "list_of_orders": [{"order": "parallel spins", "energy_meV_per_magnetic_atom": 0}, {"order": "spins opposed in none of the Mn–Mn pairs at 3.56 Å and 1/4 at 6.15 Å", "energy_meV_per_magnetic_atom": 50}, {"order": "spins opposed in all of the Mn–Mn pairs at 3.56 Å and all at 6.15 Å", "energy_meV_per_magnetic_atom": 83}, {"order": "spins opposed in half of the Mn–Mn pairs at 3.56 Å and half at 6.15 Å", "energy_meV_per_magnetic_atom": 91}]}, "ground_state": {"method": "r²SCAN", "program": "dft", "energy_above_hull_meV_per_atom": 58}, "notes_on_the_results": {"notes": ["By their coarse meshes of k-points, the list's energies can be several meV off.", "This is the lowest state found from 11 collinear starts. The list's distances and energies, per Mn, are from rougher runs with fewer k-points, on the structure relaxed from parallel spins. With the two compared states relaxed and with the full k-points, the best other state of short period (spins opposed in none of the pairs at 3.56 Å and all at 6.15 Å) lies 73 meV per Mn higher. An order that turns over less often, as with two layers up and two down, or unevenly, as with one spin in four, lies closer to parallel spins, at +44 meV per Mn with the full k-points, but isn't counted as the best other state. The list leaves out further states, from +94 up.", "It isn't a half-metal: the minority spin has a gap of 0.60 eV, but the Fermi level lies 0.07 eV below it."]}}